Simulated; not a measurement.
{"formula": "Mg16IrAl12", "space_group": "Cm", "property": "Bader charges", "method": {"name": "r²SCAN, with Bader's analysis of the density", "program": "our DFT code", "known_error": "In our tests on over 100 crystals, our DFT code's and VASP's mean charges of an element differed by 0.01 e in the median, and by about 0.3 e at most, in perchlorates, where our DFT code's match a calculation with all the electrons."}, "notes": ["Sites are numbered by element in the order of the structure's list, and are given only where an element's atoms differ by 0.05 e or more.", "A Bader charge is not an oxidation state: in a salt it's usually smaller, and in an alloy it also counts how the atoms share the space.", "Our own script averages the atoms' charges, and gives any maximum of the density on a bond between two like atoms of a non-metal or metalloid to those atoms.", "Electrons between the atoms, as in an electride, count as an atom's unless the density has a maximum there.", "The values leave out spin–orbit coupling."], "values": {"mean_charges_e": {"Mg": 1.42, "Ir": -4.6, "Al": -1.51}, "charges_of_unlike_sites_e": {"Mg1": 1.49, "Mg2": 1.52, "Mg3": 1.33, "Mg4": 1.46, "Mg5": 1.41, "Mg6": 1.46, "Mg7": 1.39, "Mg8": 1.41, "Mg9": 1.47, "Mg10": 1.32, "Al1": -2.3, "Al2": -0.14, "Al3": -1.88, "Al4": -1.93, "Al5": -1.73, "Al6": -0.62, "Al7": -1.69}, "mean_basin_volumes_Å3": {"Mg": 7.8, "Ir": 46.3, "Al": 32.2}}, "structure": {"cell": {"a": 10.396, "b": 14.505, "c": 8.973, "beta": 124.6}, "sites": [["Mg", "2a", 0, 0, 0], ["Mg", "2a", 0.0175, 0, 0.3631], ["Mg", "2a", 0.3197, 0, 0.0594], ["Mg", "2a", 0.3995, 0, 0.6897], ["Mg", "4b", 0.0273, 0.3123, 0.6672], ["Mg", "4b", 0.0576, 0.3788, 0.3779], ["Mg", "4b", 0.2101, 0.2018, 0.0353], ["Mg", "4b", 0.3342, 0.3245, 0.3615], ["Mg", "4b", 0.3543, 0.341, 0.7583], ["Mg", "4b", 0.456, 0.1532, 0.9584], ["Ir", "2a", 0.6887, 0, 0.7137], ["Al", "2a", 0.6556, 0, 0.1876], ["Al", "2a", 0.8294, 0, 0.5556], ["Al", "4b", 0.0039, 0.19, 0.172], ["Al", "4b", 0.1063, 0.0944, 0.7178], ["Al", "4b", 0.1943, 0.1858, 0.5365], ["Al", "4b", 0.238, 0.4086, 0.9867], ["Al", "4b", 0.2694, 0.0914, 0.3359]], "relaxed_in": "r²SCAN", "starting_structure": "a calculated one from the Alexandria database"}, "ground_state": {"method": "r²SCAN", "program": "our DFT code", "energy_above_hull_meV_per_atom": 37, "magnetic_order": "none"}, "run_times": {"this_property": ["Our DFT code, r²SCAN single point with Bader charges (29 atoms, 180 k-points): 33 s on 16 vCPUs (AMD EPYC)."]}}